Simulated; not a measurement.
{"formula": "RuP3", "space_group": "P-1", "property": "surface energy and band edges", "of": {"face": "(0 0 1)", "terminations": ["half a plane of P, with P at 0.62 Å and P at 0.79 Å beneath it as cut", "half a plane of P, with P at 1.09 Å and P at 1.28 Å beneath it as cut"]}, "method": {"name": "r²SCAN on a slab", "program": "dft"}, "notes": ["The cut leaves half of one plane on each side, and a face that ends in a whole plane can have very different values.", "The cut breaks 10.4 Ru–P (2.34 to 2.42 Å) and 4.5 P–P (2.20 to 2.21 Å) bonds per nm², for the two new faces together.", "The slab's two sides differ, so its energy and stress are their means, and any pair of numbers is in the order of the terminations.", "The slab is bare and stoichiometric. A learned potential (PET-OMat) chose its cut.", "The remaining notes are on the crystal's structure and ground state.", "The gap in r²SCAN is typically 20 to 30% too narrow, by our tests."], "caution": "Some of these results are doubtful; see the notes after them.", "values": {"mean_surface_energy_J_per_m2": null, "ionisation_energy_eV": null, "electron_affinity_eV": null}, "structure": {"cell": {"a": 5.895, "b": 5.953, "c": 8.118, "alpha": 68.66, "beta": 70.26, "gamma": 72.78}, "sites": [["Ru", "2i", 0.2232, 0.3664, 0.0437], ["Ru", "2i", 0.2726, 0.0699, 0.6278], ["P", "2i", 0.1604, 0.7815, 0.3424], ["P", "2i", 0.1774, 0.6619, 0.7658], ["P", "2i", 0.1825, 0.0519, 0.9409], ["P", "2i", 0.3068, 0.4713, 0.5521], ["P", "2i", 0.3297, 0.0814, 0.3195], ["P", "2i", 0.3476, 0.6832, 0.0855]], "relaxed_in": "r²SCAN", "starting_structure": "a calculated one from the Materials Project", "slab": {"atoms": 96, "thickness_A": 21.9, "surface_cell": {"a": 5.95, "b": 11.53, "gamma": 77.7}}}, "ground_state": {"method": "r²SCAN", "program": "dft", "energy_above_hull_meV_per_atom": 0, "magnetic_order": "none"}, "notes_on_the_results": {"notes": ["As cut, the slab has an electric field inside, from a polar cut or from charge that passes between its sides, and it wasn't relaxed. Another termination of this face needn't have one. Such a field tilts a slab's levels, and makes its energy depend on its thickness. So its figures are unreliable, and none is given as a value."], "on_the_method": {"known_error": "None applies, since it gives no value."}}, "run_times": {"this_property": ["The learned potential PET-OMat, first guess at the structure, which DFT may not use (16 atoms): 11 s on 4 vCPUs (AMD EPYC).", "The learned potential PET-OMat, screening and relaxations of candidate slabs, 3 runs (at most 128 atoms): from 77 s (1 face) to 9.9 min (15 faces) on 16 vCPUs (AMD EPYC), summing to 13 min.", "r²SCAN relaxation in a fixed cell, 8 runs (cell with vacuum): from 13 s (32 atoms, 6 k-points, 5 steps) to 1.7 min (48 atoms, 35 k-points, 7 steps) on 16 vCPUs (AMD EPYC), summing to 6.1 min.", "r²SCAN single point, 24 runs: from 9 s (32 atoms, 32 k-points) to 6.0 min (96 atoms, 50 k-points, cell with vacuum) on 16 vCPUs (AMD EPYC), summing to 29 min.", "r²SCAN single point, 3 runs: from 12 s (16 atoms, 4×4×4 k-mesh) to 21 s (32 atoms, 9 k-points, cell with vacuum) on 4 vCPUs (AMD EPYC), summing to 45 s.", "HSE06 single point with band energies (16 atoms, 75 k-points, bands at 5 k-points): 38 s on 16 vCPUs (AMD EPYC).", "r²SCAN single point with band energies, 2 runs (16 atoms, bands at 1 k-point): 10 s (36 k-points) and 15 s (75 k-points) on 4 vCPUs (AMD EPYC).", "r²SCAN single point with band energies (48 atoms, 25 k-points, bands at 38 k-points, cell with vacuum): 57 s on 16 vCPUs (AMD EPYC).", "HSE06 single point, 3 runs (32 atoms, cell with vacuum): from 6.5 min (9 k-points) to 20 min (12 k-points) on 16 vCPUs (AMD EPYC), summing to 37 min.", "Together these used 23 vCPU-hours.", "These runs were for 6 cuts of its faces together."]}}